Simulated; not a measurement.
{"material": "amorphous SiO₂/largely crystalline HfO₂ with an oxide layer of 75% Yb and 25% Sr", "family": "dipole layers between amorphous silica and largely crystalline hafnia", "design": {"dopant": "Yb", "codopant": "Sr", "share": 25}, "added_cations_1e14_per_cm2": {"Sr": 1.81, "Yb": 5.44}, "method": "Learned potentials made this structure. NEP89 quenched the two films, and PET-MAD relaxed them, and then, with every mass set to 25 u, melted the middle of the stack at 5000 K, held it at 3200 K for 4.5 ps, cooled it to 1400 K in 9 ps and then to 100 K, and relaxed it. r²SCAN in VASP at 420 eV (PAW, Γ point, dipole correction) then relaxed it for up to 12 steps, towards 0.12 eV/Å. Atoms tagged 0 stayed where the potentials put them, and those tagged 2 moved as one body. A threshold shift is the vacuum step of a blank, which is the same stack with a layer of HfO₂, less this stack's. The learned potential is poor for open 4f shells, so it melted Lu in place of Yb, and only the DFT relaxation tells the two apart. There Yb is trivalent, with its 4f electrons held in the core, so their levels are left out of the gap. Our DFT code has no PAW file of Eu, Gd or Yb with 4f in the core, so VASP calculated these cells. The undoped ones are our DFT code's.", "check_against_measurements": "This method missed its check: for six elements, differences between mean shifts were 0.32 V off, where 0.25 was allowed and predicting no change gives 0.44. That supports a large change's direction, and not its size. The other quantities are unchecked. Measured with Sr alone, in other stacks: the most negative of five caps of unknown dose (Kirsch et al., Applied Physics Letters, 2008), whose shifts were 0.25 to 0.6 V in size (Sivasubramani et al., VLSI Symposium 2007). No measured shift was compared for Yb.", "limits": "There is no silicon channel, gate metal or fixed charge, and the layer was put at the interface by hand. The potentials have no explicit long-range electrostatics. PET-MAD's energies favour large dipoles more than r²SCAN's do, so it probably exaggerates differences between layers. The slab's free faces can set its gap. The melt's height is fixed by an assumed volume for each oxide, which the added thickness mostly repeats.", "note": "This is one small glass. Its step scatters from glass to glass by 0.6 to 1.2 V, depending on the layer, so only the mean of many is a prediction. A state's shares are of its weight inside VASP's PAW spheres, and another division would give other shares.", "zero_of_the_shifts": "The blank only adds HfO₂ to HfO₂, which should shift nothing, yet its vacuum step lies 0.26 ± 0.05 V from that of the stack with no layer, for an unknown cause. So the zero of these shifts is unsure by about that much, and those from the blank were mostly more negative than the measured ones.", "threshold_shift_of_all_cells_V": {"mean": -0.468, "standard_error": 0.078, "cells": 127, "mean_from_the_stack_with_no_layer": -0.205}, "r2SCAN": {"vacuum_step_hafnia_less_silica_eV": -2.258, "slab_gap_eV": 3.443, "highest_filled_state_shares": {"Si": 0.01, "O": 0.92, "Hf": 0.0, "Yb": 0.07, "Sr": 0.0}, "lowest_empty_state_shares": {"Si": 0.0, "O": 0.14, "Hf": 0.86, "Yb": 0.01, "Sr": 0.0}, "threshold_shift_V": 0.73, "largest_force_left_eV_per_angstrom": 0.397, "dopants": {"Sr": {"effective_coordination_number": 4.69, "oxygen_bond_angstrom": 2.555, "share_of_its_oxygens_on_Si": 0.5, "share_of_its_oxygens_on_Hf": 0.7}, "Yb": {"effective_coordination_number": 5.43, "oxygen_bond_angstrom": 2.208, "share_of_its_oxygens_on_Si": 0.36, "share_of_its_oxygens_on_Hf": 0.71}}, "Si_O_Si_bridges": 41, "oxygens_on_one_Si": 14, "O_O_bonds": 0}, "structure_from_the_learned_potentials": {"cell_angstrom": [10.5, 10.5, 29.0], "elements": "Si O O O O O O O O O Si O Si O O Si Si Si O O O O Si O O O O O Si O O Si O O O Si Si O O O O O O O O Si O Si O O Si Si Si O Si Si Si Si O O Si O O Si O O O Si O O Si O O O Hf Hf Hf O O Hf Hf O O O O Hf O O O Hf O O Hf O O O Hf O O Hf Hf Hf O Hf O O O O Hf O Hf O O O Hf Hf O O O O Hf O Hf O Hf O O O O Hf O O O O O O O Hf O O O O Hf Hf Yb O Yb O Sr O O O Yb O Yb Sr O O O Yb Yb O O", "tags": "1011111110001011000010010010010011111100010010001011111110001100110001112112111111112222111212121212212112212222211121222121221212221121112112221111111111111111111", "positions_angstrom": [[6.85, 4.4, 11.531], [1.604, 3.578, 8.622], [9.125, 1.717, 9.361], [1.346, 0.31, 12.838], [7.643, 5.718, 12.024], [8.105, 9.907, 10.029], [6.903, 0.418, 12.341], [5.807, 4.754, 10.346], [5.54, 9.548, 10.475], [5.848, 6.997, 8.985], [1.526, 3.075, 7.089], [8.261, 9.441, 5.358], [9.231, 2.597, 10.685], [1.726, 1.472, 7.023], [1.785, 6.73, 12.392], [0.301, 6.632, 13.118], [8.939, 3.014, 6.004], [4.393, 4.19, 7.031], [9.164, 0.213, 7.481], [5.529, 4.785, 5.972], [4.652, 1.472, 10.445], [5.599, 0.946, 6.186], [9.341, 0.075, 5.863], [9.724, 7.279, 12.113], [7.541, 5.536, 7.542], [2.897, 3.779, 6.425], [5.118, 8.59, 15.764], [0.413, 10.182, 5.601], [8.28, 0.438, 8.801], [3.569, 8.467, 12.004], [4.138, 5.215, 8.264], [7.196, 8.347, 5.99], [10.303, 3.78, 10.495], [7.355, 8.31, 11.878], [0.413, 10.06, 10.374], [0.69, 0.769, 11.436], [1.608, 9.385, 9.472], [6.199, 3.719, 12.819], [1.435, 9.415, 7.841], [3.192, 10.084, 5.953], [8.231, 4.339, 5.3], [9.763, 1.531, 11.866], [5.116, 2.912, 7.727], [6.744, 0.899, 8.516], [8.359, 6.873, 9.787], [7.1, 5.345, 5.982], [7.702, 2.66, 7.027], [7.386, 6.855, 8.486], [2.904, 10.14, 10.022], [7.171, 6.848, 5.302], [1.388, 3.43, 10.234], [4.875, 5.823, 9.557], [2.502, 0.24, 14.005], [7.813, 3.236, 10.987], [4.455, 0.033, 9.768], [8.281, 7.072, 11.409], [6.957, 9.752, 11.213], [1.708, 10.411, 6.585], [7.702, 8.119, 7.519], [9.097, 1.572, 5.212], [6.59, 7.834, 15.866], [2.28, 4.221, 11.288], [4.488, 10.1, 8.182], [6.295, 1.896, 7.324], [0.245, 5.049, 13.378], [4.022, 0.202, 13.503], [5.653, 8.899, 6.008], [4.717, 10.113, 6.573], [10.487, 3.394, 6.515], [1.549, 1.86, 10.636], [2.732, 7.409, 11.187], [3.776, 6.347, 10.581], [4.57, 5.915, 23.788], [0.489, 5.961, 20.181], [2.448, 4.617, 13.289], [6.009, 9.418, 22.261], [10.175, 2.211, 17.894], [3.826, 3.228, 13.58], [10.111, 7.771, 17.545], [7.399, 0.515, 19.701], [2.711, 8.044, 19.486], [6.945, 7.882, 17.512], [9.043, 0.752, 18.618], [6.535, 4.074, 18.02], [2.128, 5.917, 23.737], [0.759, 2.417, 22.256], [9.821, 9.417, 23.788], [4.894, 0.668, 21.97], [4.712, 7.648, 18.796], [2.569, 2.764, 16.433], [8.409, 8.946, 19.472], [10.143, 7.667, 21.973], [5.846, 2.328, 17.174], [4.895, 7.666, 21.974], [1.56, 1.342, 17.806], [10.144, 4.168, 21.972], [0.92, 8.608, 16.09], [2.128, 2.418, 23.729], [4.087, 1.317, 17.511], [8.675, 4.166, 23.365], [6.012, 2.417, 22.266], [7.658, 4.311, 19.662], [9.821, 5.917, 23.787], [6.684, 7.632, 19.526], [3.454, 9.966, 19.484], [4.894, 4.166, 21.973], [2.17, 0.665, 21.774], [2.327, 9.229, 14.714], [0.76, 5.918, 22.262], [2.129, 9.421, 23.734], [3.422, 4.165, 23.362], [7.38, 2.42, 23.744], [7.422, 4.163, 21.781], [6.613, 2.355, 20.028], [1.566, 4.339, 19.561], [9.916, 7.586, 19.532], [7.422, 0.672, 21.781], [9.37, 3.643, 19.052], [7.421, 7.667, 21.78], [4.57, 9.416, 23.785], [3.422, 0.665, 23.359], [9.412, 2.57, 16.171], [6.009, 5.916, 22.263], [1.049, 2.389, 20.133], [3.424, 7.665, 23.363], [7.379, 9.42, 23.734], [6.084, 9.508, 20.168], [2.172, 4.169, 21.775], [0.877, 8.925, 20.034], [8.674, 7.666, 23.364], [9.823, 2.416, 23.785], [10.143, 0.666, 21.97], [5.973, 5.741, 20.134], [6.345, 2.392, 15.345], [4.57, 2.414, 23.788], [1.85, 4.101, 15.169], [2.221, 1.332, 15.136], [2.71, 1.34, 19.411], [7.38, 5.918, 23.736], [6.56, 0.383, 17.776], [8.327, 6.261, 19.466], [2.172, 7.667, 21.779], [0.759, 9.417, 22.26], [8.675, 0.666, 23.364], [4.585, 5.128, 18.541], [10.206, 10.096, 16.039], [3.999, 8.108, 13.95], [7.696, 8.916, 15.353], [10.148, 4.88, 15.738], [6.468, 6.328, 15.318], [1.737, 7.849, 9.981], [2.795, 5.959, 19.226], [5.07, 1.753, 12.457], [3.832, 5.957, 13.98], [8.588, 9.452, 17.246], [8.405, 0.939, 14.342], [3.403, 3.3, 19.25], [1.145, 3.886, 17.648], [4.345, 3.856, 16.635], [5.368, 4.492, 14.65], [4.631, 9.62, 17.629], [0.325, 7.289, 14.632], [2.384, 8.456, 17.527]]}, "structure_after_r2SCAN": {"cell_angstrom": [10.5, 10.5, 29.0], "elements": "Si O O O O O O O O O Si O Si O O Si Si Si O O O O Si O O O O O Si O O Si O O O Si Si O O O O O O O O Si O Si O O Si Si Si O Si Si Si Si O O Si O O Si O O O Si O O Si O O O Hf Hf Hf O O Hf Hf O O O O Hf O O O Hf O O Hf O O O Hf O O Hf Hf Hf O Hf O O O O Hf O Hf O O O Hf Hf O O O O Hf O Hf O Hf O O O O Hf O O O O O O O Hf O O O O Hf Hf Yb O Yb O Sr O O O Yb O Yb Sr O O O Yb Yb O O", "tags": "1011111110001011000010010010010011111100010010001011111110001100110001112112111111112222111212121212212112212222211121222121221212221121112112221111111111111111111", "positions_angstrom": [[6.785, 4.314, 11.527], [1.604, 3.578, 8.622], [9.104, 1.72, 9.362], [1.235, 0.041, 12.686], [7.562, 5.646, 12.032], [8.084, 9.877, 10.004], [6.86, 0.311, 12.303], [5.873, 4.69, 10.25], [5.506, 9.432, 10.441], [5.848, 6.997, 8.985], [1.526, 3.075, 7.089], [8.261, 9.441, 5.358], [9.223, 2.559, 10.706], [1.726, 1.472, 7.023], [1.752, 6.573, 12.359], [0.23, 6.393, 12.986], [8.939, 3.014, 6.004], [4.393, 4.19, 7.031], [9.164, 0.213, 7.481], [5.529, 4.785, 5.972], [4.603, 1.347, 10.525], [5.599, 0.946, 6.186], [9.341, 0.075, 5.863], [9.698, 7.16, 12.039], [7.541, 5.536, 7.542], [2.897, 3.779, 6.425], [4.881, 8.242, 15.599], [0.413, 10.182, 5.601], [8.28, 0.438, 8.801], [3.484, 8.334, 11.955], [4.138, 5.215, 8.264], [7.196, 8.347, 5.99], [10.309, 3.721, 10.505], [7.343, 8.239, 11.834], [0.342, 9.925, 10.27], [0.632, 0.63, 11.318], [1.589, 9.26, 9.441], [6.003, 3.631, 12.738], [1.435, 9.415, 7.841], [3.192, 10.084, 5.953], [8.231, 4.339, 5.3], [9.751, 1.428, 11.83], [5.116, 2.912, 7.727], [6.744, 0.899, 8.516], [8.357, 6.805, 9.776], [7.1, 5.345, 5.982], [7.702, 2.66, 7.027], [7.386, 6.855, 8.486], [2.873, 10.003, 10.028], [7.171, 6.848, 5.302], [1.376, 3.334, 10.202], [4.908, 5.784, 9.541], [2.32, -0.024, 13.902], [7.83, 3.168, 11.121], [4.414, -0.059, 9.78], [8.229, 6.975, 11.388], [6.923, 9.665, 11.158], [1.708, 10.411, 6.585], [7.702, 8.119, 7.519], [9.097, 1.572, 5.212], [6.356, 7.501, 15.673], [2.297, 4.08, 11.258], [4.488, 10.1, 8.182], [6.295, 1.896, 7.324], [0.126, 4.806, 13.162], [3.858, 0.007, 13.506], [5.653, 8.899, 6.008], [4.717, 10.113, 6.573], [10.487, 3.394, 6.515], [1.49, 1.742, 10.55], [2.691, 7.248, 11.125], [3.801, 6.215, 10.604], [4.176, 5.49, 23.496], [0.125, 5.547, 19.913], [2.308, 4.341, 13.242], [5.615, 8.994, 21.969], [9.867, 1.828, 17.679], [3.636, 2.945, 13.585], [9.799, 7.444, 17.326], [7.076, 0.115, 19.438], [2.377, 7.629, 19.24], [6.644, 7.581, 17.323], [8.73, 0.374, 18.397], [6.212, 3.685, 17.76], [1.734, 5.492, 23.444], [0.364, 1.993, 21.964], [9.427, 8.992, 23.495], [4.5, 0.243, 21.678], [4.395, 7.191, 18.566], [2.248, 2.446, 16.269], [8.084, 8.564, 19.268], [9.749, 7.243, 21.681], [5.504, 1.93, 16.973], [4.501, 7.242, 21.682], [1.229, 0.943, 17.571], [9.75, 3.743, 21.68], [0.666, 8.31, 15.939], [1.734, 1.993, 23.437], [3.777, 0.892, 17.373], [8.28, 3.741, 23.073], [5.618, 1.992, 21.974], [7.304, 3.906, 19.394], [9.427, 5.492, 23.495], [6.362, 7.214, 19.29], [3.106, 9.535, 19.271], [4.5, 3.741, 21.681], [1.776, 0.24, 21.482], [2.079, 8.983, 14.614], [0.366, 5.493, 21.969], [1.734, 8.996, 23.442], [3.028, 3.74, 23.07], [6.985, 1.995, 23.451], [7.028, 3.738, 21.488], [6.24, 1.938, 19.75], [1.231, 3.931, 19.33], [9.56, 7.177, 19.281], [7.028, 0.248, 21.489], [9.0, 3.221, 18.83], [7.027, 7.242, 21.488], [4.175, 8.992, 23.493], [3.028, 0.241, 23.067], [9.181, 2.216, 15.935], [5.614, 5.491, 21.971], [0.682, 1.972, 19.865], [3.029, 7.241, 23.071], [6.985, 8.996, 23.442], [5.722, 9.109, 19.856], [1.778, 3.744, 21.483], [0.524, 8.511, 19.78], [8.28, 7.242, 23.072], [9.428, 1.991, 23.493], [9.749, 0.242, 21.677], [5.637, 5.319, 19.882], [6.003, 2.058, 15.156], [4.176, 1.99, 23.496], [1.558, 3.812, 15.059], [1.87, 1.068, 14.971], [2.366, 0.916, 19.152], [6.985, 5.493, 23.444], [6.276, 0.01, 17.531], [7.979, 5.854, 19.188], [1.778, 7.242, 21.487], [0.365, 8.992, 21.968], [8.281, 0.242, 23.072], [4.236, 4.751, 18.308], [9.932, 9.781, 15.853], [3.689, 7.76, 13.875], [7.475, 8.542, 15.149], [9.844, 4.562, 15.504], [6.297, 5.98, 15.182], [1.718, 7.703, 9.909], [2.437, 5.547, 18.978], [5.008, 1.553, 12.553], [3.634, 5.636, 14.028], [8.298, 9.121, 17.026], [8.526, 0.617, 14.11], [3.036, 2.891, 19.008], [0.78, 3.488, 17.452], [4.027, 3.473, 16.489], [5.18, 4.189, 14.606], [4.414, 9.213, 17.51], [0.204, 6.95, 14.537], [2.098, 8.026, 17.325]]}, "run_times": ["melt and quench of 2 cells with the learned potential PET-MAD, 64 runs (163 atoms): 2,283 to 5,986 s each on 4 vCPUs (AMD EPYC, Intel Xeon).", "r²SCAN relaxation in VASP, 127 runs (163 atoms): 1,312 to 5,011 s each on 16 vCPUs (AMD EPYC, Intel Xeon).", "HSE06 single point in VASP, 4 runs (163 atoms): 970 to 1,998 s each on 16 vCPUs (AMD EPYC)."]}